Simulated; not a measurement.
{"formula": "Hf2Cr3Co", "space_group": "C2/m", "property": "magnetic ground state among collinear orders", "method": {"name": "r²SCAN", "program": "dft", "known_error": "On metals of V to Ni other than oxides and halides in our tests, it told rightly whether a magnet has a net moment or is an antiferromagnet in 82 of 96, made strong magnets' net moments 14% too large on average, and gave moments to 13 of 22 that have no magnetic order. Its competing phases and elements may have used any of our builds. Put on one zero, their energies agreed within 0.13 meV per atom in nine of ten, but about one magnetic run in fifty ended in another state."}, "notes": ["The moments are spins alone, and a site's is that within a sphere whose radius is about 0.4 of its atom's shortest bond.", "A label such as Cr2 counts that element's sites, in the structure's order.", "The values with spin–orbit coupling rest on a further run, with no atom moved and the spins started along c. All the others leave it out.", "Moments that are too large can reverse the polarisation's sign, as they do in iron.", "r²SCAN puts the magnetic metals Cr, Fe and Co too low in energy beside many of their compounds, so one that has been made can seem unstable, most of all where that element is among its competing phases.", "In our tests r²SCAN made most magnetic metals' net moments too large, a few by over half. A weak moment can be several times too large, and even a large one may not be real."], "caution": "Some of these results are doubtful; see the notes after them.", "values": {"magnetic_order": "ferrimagnetic", "kind_of_order_is_decided_in_this_method": true, "net_moment_μB_per_formula_unit": 2.63, "magnetisation_T": 0.34, "site_moments_μB": {"Hf": -0.18, "Cr2": 2.13, "Cr1": -2.16, "Co": 1.11}, "spin_polarisation_at_fermi_level_percent": -2, "with_spin_orbit": {"sizes_of_spin_moments_μB": {"Hf": 0.18, "Cr": 2.14, "Co": 1.11}, "net_spin_moment_μB_per_formula_unit": 2.64}, "without_it_on_the_same_k_points": {"sizes_of_spin_moments_μB": {"Hf": 0.18, "Cr": 2.15, "Co": 1.11}, "net_spin_moment_μB_per_formula_unit": 2.65}, "list_of_orders": [{"order": "the ground state's order (spins opposed in 2/3 of the Cr–Cr pairs at 2.51 Å, 2/3 at 4.35 Å and none of the Co–Co pairs at 5.08 Å)", "energy_meV_per_magnetic_atom": -63}, {"order": "spins opposed in 2/3 of the Cr–Cr pairs at 2.51 Å, 1/3 at 4.35 Å and 2/3 of the Co–Co pairs at 5.08 Å", "energy_meV_per_magnetic_atom": -43}, {"order": "parallel spins (0.9 μB on Cr and 1.5 μB on Co)", "energy_meV_per_magnetic_atom": 0}]}, "structure": {"cell": {"a": 8.332, "b": 5.23, "c": 5.034, "beta": 123.98}, "sites": [["Hf", "4i", 0.3712, 0, 0.6234], ["Cr", "2a", 0, 0, 0], ["Cr", "4e", 0.25, 0.25, 0], ["Co", "2c", 0, 0, 0.5]], "relaxed_in": "r²SCAN", "starting_structure": "a calculated one from the Alexandria database"}, "ground_state": {"method": "r²SCAN", "program": "dft", "energy_above_hull_meV_per_atom": 128}, "notes_on_the_results": {"notes": ["By their coarse meshes of k-points, the list's energies can be several meV off.", "The polarisation is averaged over about 0.1 eV, and is negative since it favours the minority spin.", "The crystal's relaxation began in space group R-3m with 6 atoms in the primitive cell, and didn't keep that symmetry.", "Spins are opposed in all of the Cr1–Cr2 pairs at 2.46 Å and in all of the Co–Cr1 pairs at 2.52 Å.", "This is the lowest state found from 22 collinear starts. The list's distances and energies, per Cr or Co atom, are from rougher runs with fewer k-points, on one structure from earlier in the search, far from the final one. With the two compared states relaxed and with the full k-points, this state lies 56 meV per Cr or Co atom below parallel spins. The list leaves out further states, from +79 up."]}}